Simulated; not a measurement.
{"formula": "ZrSi2", "space_group": "Cmcm", "property": "dilute substitutional solute", "of": {"solute": "Hf"}, "method": {"name": "r²SCAN supercell, relaxed in a fixed cell and corrected for its strain", "program": "dft", "known_error": "In pure non-magnetic metals, plain r²SCAN missed 22 measured heats of solution by 0.13 eV on average and up to 0.5, 32 changes of volume by 0.6 Å³ and up to 3.8, with transition metals' the worst, and 18 bindings with a vacancy by 0.07 eV and up to 0.2, and all three heats at saturation were 0.3 to 0.7 eV too high; no compound was checked."}, "notes": ["One atom of Hf took the place of one of Zr or Si in a supercell of 54 atoms that repeats every 9.3 Å, and the atoms were relaxed in the fixed cell. Each of three unlike sites was calculated.", "No site between the atoms was calculated. Each relaxation kept its starting symmetry, so a lower form with less would have been missed. Zero-point motion and the entropy of vibrations are left out.", "An element's sites are numbered in the order in which the structure lists them."], "values": {"replaces": "Zr", "heat_of_solution_from_its_element_eV": -1.68, "chemical_potential_of_the_replaced_atom_for_that_heat_from_its_element_eV": -1.97, "heat_of_solution_at_saturation_eV": 0.03, "change_of_volume_Å3_per_solute_atom": -1.4}, "structure": {"cell": {"a": 3.687, "b": 14.87, "c": 3.666}, "sites": [["Zr", "4c", 0, 0.1059, 0.25], ["Si", "4c", 0, 0.4483, 0.25], ["Si", "4c", 0, 0.7497, 0.25]], "relaxed_in": "r²SCAN", "starting_structure": "a measured one from the Crystallography Open Database"}, "ground_state": {"method": "r²SCAN", "program": "dft", "energy_above_hull_meV_per_atom": 0, "magnetic_order": "none"}, "notes_on_the_results": {"notes": ["Its heat of solution on Zr is −1.68 eV, counted from hcp Hf (space group P6_3/mmc), so dissolving it gives off heat. That is for the growth of the host that favours the solute most, with a chemical potential, counted from the element at 0 K, of −1.97 eV for Zr, in equilibrium with elemental Si. It would be 1.14 eV on Si1 and 2.13 eV on Si2, in the growth that favours each. At saturation the heat on Zr is 0.03 eV, with chemical potentials, counted from the elements at 0 K, of −1.71 eV for Hf and −1.97 eV for Zr, in equilibrium with elemental Si and solid HfSi from the Materials Project. The higher that is, the less dissolves.", "Relaxing moves the nearest atoms: 10 Si by 0.01 Å inwards on average. By the cell's stress and the host's bulk modulus, each atom of Hf would shrink the crystal by 1.4 Å³, or 9% of a mean atom's volume. No moment was put on the solute."]}, "run_times": {"this_property": ["Choice of a supercell: 2 s on 16 vCPUs (Intel Xeon).", "r²SCAN single point, 3 runs (6 atoms, 1,728 k-points): 17 to 21 s each on 4 vCPUs (AMD EPYC), summing to 55 s.", "r²SCAN single point, 6 runs (54 atoms): from 33 s (16 k-points, spin-polarised) to 98 s (192 k-points) on 16 vCPUs, summing to 6.5 min.", "r²SCAN relaxation in a fixed cell, 6 runs (54 atoms, 16 k-points): from 18 s (3 steps) to 32 s (8 steps) on 16 vCPUs (AMD EPYC), summing to 2.4 min.", "Together these used 2.5 vCPU-hours.", "Its runs, timed or not, include those on the perfect crystal, but not any shared ones behind its elements' energies and its competing phases."]}}